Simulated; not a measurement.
{"material": "amorphous La₂Si₂O₇", "defect": "interstitial Li", "method": "These results are calculated by density functional theory, in the hybrid HSE06 unless a key names another functional. The film is modelled by 6 periodic cells, with no surface, which were chosen from 8 for a low energy, a wide gap and few dangling bonds. First the learned potential PET-MAD-S 1.6 quenched them from the melt at about 70 K/ps, with springs to keep hot anions from pairing. r²SCAN then aged each by keeping whichever of over 100 local disturbances lowered it, and r²SCAN+rVV10 relaxed it to zero stress. Plain r²SCAN then relaxed its atoms once more. Each site is a random hollow of a cell. The film only relaxes about the defect, and isn't melted or annealed with it, so an impurity that was there during growth may be bonded otherwise. The search can move the defect by a bond or more, and to another place at each charge. Our plane-wave PAW DFT code relaxed each charge at fixed volume and spin, first in r²SCAN (500 eV) from distorted starts and from the neighbouring charges' structures, and then in HSE06 (450 eV) from the best of those, at Γ. Spin–orbit coupling and zero-point motion are left out. Charged cells have Kumagai and Oba's correction, and vertical levels that of Gake et al., both in our own code, with the film's dielectric constants from perturbation theory in r²SCAN, at Γ in one to three of its cells.", "known_error": "In our tests, mostly on vacancies, H and main-group guests in oxides and nitrides, a site's thermodynamic level in HSE06 moved by 0.05 eV in VASP at the same structures (root mean square), by 0.2 in a cell four times as large, and by 0.2 with 60% more starts, which moved a mean of six sites by 0.1. Most hardly moved, and a few by 1 eV or more. Those starts moved HSE06's vertical levels by 0.4 eV, and formation energies in both HSE06 and r²SCAN by 0.2, apart from two sites in Si₃N₄. Where we compared them, HSE06's gaps of such cells lay from about 1.5 eV under measured ones (SiO₂ and AlN) to about 1 over (Nb₂O₅), so whether a level near an edge is in a real film's gap isn't settled.", "check_against_measurements": "In HSE06, eleven vertical levels in amorphous oxides were 0.9 eV from measured absorption, photoemission and detrapping energies (root mean square), which misses our bar of 0.6, though an absorption also has the attraction that these leave out. The error in a change was 1.2 eV, against 2.1 for predicting none. HSE06's thermodynamic levels in two silicate glasses failed against redox potentials in melts: under 80% of pairs were in order, and changes were worse than predicting none. A melt compensates each charge and these cells don't, and the errors follow the defect's charge, by about 1 eV for each unit.", "definitions": "A level is the Fermi level at which two relaxed charges are equal in energy, whatever barrier lies between them. A vertical level keeps the atoms of its first charge, and has no attraction between electron and hole. Each method's edges are its own highest filled and lowest empty levels of the same cell with nothing added. They can be tail states, and they and the film's own traps can lie on the miscoordinated atoms that a fast quench leaves. U is the level at which a charge gains an electron less that at which it loses one. It is given only at sites where every carrier is on or beside the defect, and the spin on the Li changes in both steps with no bond between anions made or broken, so its mean needn't be the difference of the mean levels. A carrier counts as spread if under about half of it lies in a sphere of 15 atoms' volume. So small a cell can't hold a shallow, hydrogen-like state. A state with no unpaired electron is spin-restricted. Each method has its own state of each charge, which is the lowest that it found, except that one with a spread carrier has to be 0.7 eV lower to count, and one with a carrier trapped elsewhere 0.5 eV. Charges that weren't tried can be lower, as the film itself can trap further carriers. A bond is any contact within 0.45 Å of the covalent radii's sum that no third atom bridges at over 80°. Formation energies have the Fermi level at the method's own valence edge, and exchange atoms with bcc Li. They leave out what the glass itself gained, where undoing the defect shows a gain. If the Li held all the change, its formal valence would be the charge. An atom's spin or share is that in its Voronoi cell.", "charges_tried": ["+1", "0"], "site": "3 of 6", "place_angstrom": [2.48, 3.56, 4.12], "the_host_cells_atoms_by_number_of_bonds_in_r2scan": {"La": {"6": 5, "7": 5, "8": 8, "9": 2}, "O": {"2": 6, "3": 41, "4": 23}, "Si": {"4": 20}}, "structure_before_relaxing_made_from_the_r2scan_host": {"lattice_angstrom": [[11.81, 0.289, 0.08], [0.31, 12.136, 0.123], [0.08, 0.119, 11.095]], "positions_angstrom": {"La1": [2.9, 0.61, 9.01], "La2": [9.07, 11.28, 7.89], "La3": [2.31, 6.81, 6.13], "La4": [4.66, 9.2, 4.37], "La5": [11.25, 7.56, 8.66], "La6": [0.6, 5.82, 1.47], "La7": [6.81, 10.69, 10.8], "La8": [9.57, 10.45, 2.65], "La9": [7.9, 5.48, 3.85], "La10": [0.97, 10.53, 6.26], "La11": [8.56, 6.99, 11.6], "La12": [9.14, 1.71, 4.58], "La13": [5.06, 5.18, 8.79], "La14": [9.19, 1.2, 11.03], "La15": [0.87, 11.96, 1.95], "La16": [0.75, 3.51, 7.18], "La17": [2.43, 9.13, 9.3], "La18": [5.68, 0.38, 2.59], "La19": [8.43, 3.97, 7.58], "La20": [3.41, 3.12, 1.04], "O21": [3.61, 7.03, 4.22], "O22": [7.1, 0.71, 9.63], "O23": [8.94, 7.86, 9.38], "O24": [3.94, 8.6, 0.26], "O25": [1.64, 11.87, 4.22], "O26": [6.65, 7.6, 4.76], "O27": [5.0, 1.09, 6.69], "O28": [6.82, 0.6, 4.6], "O29": [8.92, 9.14, 4.76], "O30": [3.34, 6.92, 8.65], "O31": [2.51, 10.79, 0.04], "O32": [4.67, 9.29, 6.69], "O33": [6.91, 8.97, 8.21], "O34": [2.03, 9.01, 4.79], "O35": [6.86, 9.89, 3.4], "O36": [3.17, 5.23, 2.19], "O37": [11.98, 10.16, 3.12], "O38": [2.94, 4.69, 10.07], "O39": [4.77, 1.83, 10.42], "O40": [10.56, 5.8, 10.9], "O41": [9.24, 3.58, 9.91], "O42": [4.37, 11.6, 4.32], "O43": [10.91, 11.25, 0.69], "O44": [5.34, 5.19, 3.84], "O45": [10.7, 5.78, 3.21], "O46": [1.29, 7.5, 2.7], "O47": [10.44, 9.49, 6.88], "O48": [10.03, 0.85, 8.82], "O49": [5.5, 2.84, 2.14], "O50": [9.65, 4.89, 5.37], "O51": [5.05, 7.22, 2.17], "O52": [1.03, 3.55, 1.19], "O53": [6.73, 11.1, 6.85], "O54": [10.39, 2.67, 6.82], "O55": [5.1, 10.7, 8.98], "O56": [7.32, 4.92, 1.54], "O57": [7.09, 2.51, 0.25], "O58": [8.72, 7.52, 6.82], "O59": [2.34, 10.97, 8.01], "O60": [1.3, 5.56, 8.09], "O61": [6.45, 3.23, 8.85], "O62": [10.83, 12.27, 6.54], "O63": [1.3, 6.91, 10.31], "O64": [0.58, 4.98, 5.29], "O65": [9.18, 10.7, 10.1], "O66": [11.88, 3.7, 9.9], "O67": [11.14, 1.9, 0.81], "O68": [4.91, 10.83, 1.3], "O69": [2.7, 1.45, 5.34], "O70": [0.65, 1.19, 7.76], "O71": [4.4, 5.44, 6.44], "O72": [7.17, 6.17, 8.38], "O73": [11.66, 9.65, 9.78], "O74": [9.96, 8.83, 0.77], "O75": [7.87, 11.76, 1.43], "O76": [10.86, 7.32, 5.41], "O77": [6.65, 8.42, 11.42], "O78": [1.23, 8.38, 7.42], "O79": [2.95, 1.18, 2.58], "O80": [3.14, 2.72, 7.54], "O81": [4.57, 3.16, 5.2], "O82": [2.78, 9.71, 2.43], "O83": [7.78, 1.22, 6.79], "O84": [5.24, 6.3, 10.8], "O85": [10.06, 0.36, 3.17], "O86": [8.05, 2.83, 2.81], "O87": [6.83, 4.41, 5.77], "O88": [8.32, 7.65, 2.77], "O89": [1.84, 1.67, 10.84], "O90": [10.46, 5.19, 8.32], "Si91": [5.71, 10.0, 7.66], "Si92": [2.77, 0.45, 4.03], "Si93": [7.58, 8.55, 3.9], "Si94": [3.86, 2.16, 6.22], "Si95": [6.98, 3.34, 1.68], "Si96": [10.54, 10.11, 10.84], "Si97": [2.23, 5.96, 9.38], "Si98": [3.55, 10.04, 1.01], "Si99": [6.31, 2.08, 9.98], "Si100": [10.89, 1.29, 7.54], "Si101": [7.85, 7.6, 8.21], "Si102": [5.18, 7.51, 0.56], "Si103": [0.5, 2.51, 0.08], "Si104": [10.47, 4.58, 9.84], "Si105": [1.49, 8.96, 3.25], "Si106": [4.2, 6.11, 3.05], "Si107": [10.94, 5.74, 4.8], "Si108": [9.76, 8.39, 5.94], "Si109": [5.27, 4.61, 5.38], "Si110": [6.45, 0.54, 6.17], "Li111": [2.48, 3.56, 4.12]}}, "gap_in_hse06_ev": 5.94, "gap_in_r2scan_ev": 4.68, "levels": [{"charges": "+1/0", "above_valence_edge_in_hse06_ev": 5.08, "below_conduction_edge_in_hse06_ev": 0.86, "above_valence_edge_in_r2scan_ev": 4.17, "notes_on_hse06": ["Here a carrier lies mainly on the film's atoms beyond the defect's first neighbours at charge 0, in a trap that the film has anyway or that the defect made."]}], "states_in_hse06": [{"charge": "+1", "unpaired_electrons": 0, "lowest_of_the_charges_tried_at_fermi_levels": "below 5.08 eV", "formation_energy_in_r2scan_ev": -4.21, "correction_included_in_hse06_ev": 0.17, "bonds_of_the_added_Li": "O at 1.87, O at 1.90, O at 2.08, O at 2.17, O at 2.30 Å", "other_minima": [{"uncorrected_energy_over_this_in_hse06_ev": 0.16, "unpaired_electrons": 0}], "unpaired_electrons_tried_in_either_method": [0], "starts": {"HSE06": 2, "r²SCAN": 8}, "largest_force_ev_per_angstrom": 0.015, "relaxed_positions_of_atoms_that_moved_over_0.15_angstrom": {"La17": [2.29, 9.12, 9.37], "La20": [3.41, 3.17, 0.77], "O25": [1.72, 11.99, 4.1], "O27": [5.15, 1.19, 6.68], "O36": [3.28, 4.99, 2.38], "O69": [2.79, 1.37, 5.45], "O79": [3.24, 1.53, 2.8], "O81": [4.47, 3.28, 5.28], "Li111": [4.14, 3.3, 3.44]}}, {"charge": "0", "unpaired_electrons": 1, "carriers": "some trapped elsewhere in the film", "lowest_of_the_charges_tried_at_fermi_levels": "above 5.08 eV", "formation_energy_in_r2scan_ev": -0.03, "bonds_of_the_added_Li": "O at 1.88, O at 1.89, O at 2.09, O at 2.19, O at 2.32 Å", "atoms_with_most_spin": [{"atom": "La12", "spin": 0.36, "from_the_added_atom_angstrom": 5.4, "bonds": "O at 2.20, O at 2.48, O at 2.56, O at 2.62, O at 2.74, O at 2.92 Å"}, {"atom": "La8", "spin": 0.13, "from_the_added_atom_angstrom": 7.1, "bonds": "O at 2.30, O at 2.45, O at 2.52, O at 2.53, O at 2.53, O at 2.54, O at 2.73 Å"}], "other_minima": [{"uncorrected_energy_over_this_in_hse06_ev": 0.19, "unpaired_electrons": 1}], "unpaired_electrons_tried_in_either_method": [1], "starts": {"HSE06": 3, "r²SCAN": 20}, "largest_force_ev_per_angstrom": 0.025, "relaxed_positions_of_atoms_that_moved_over_0.15_angstrom": {"La6": [0.45, 5.78, 1.48], "La9": [8.07, 5.22, 3.82], "La11": [8.4, 6.96, 11.54], "La12": [9.12, 1.48, 4.59], "La17": [2.27, 9.14, 9.35], "La20": [3.42, 3.15, 0.76], "O25": [1.7, 12.01, 4.13], "O27": [5.06, 1.23, 6.85], "O28": [6.59, 0.82, 4.62], "O29": [9.01, 8.87, 4.58], "O35": [6.94, 9.75, 3.31], "O36": [3.31, 4.96, 2.37], "O40": [10.46, 5.73, 11.02], "O50": [9.71, 4.95, 5.54], "O69": [2.81, 1.38, 5.46], "O71": [4.5, 5.56, 6.5], "O73": [11.56, 9.52, 9.86], "O74": [9.76, 8.82, 0.82], "O76": [10.99, 7.3, 5.53], "O79": [3.24, 1.51, 2.81], "O81": [4.52, 3.29, 5.29], "O85": [10.15, 0.4, 2.98], "O88": [8.16, 7.34, 2.74], "Si93": [7.57, 8.36, 3.84], "Si96": [10.41, 10.03, 10.86], "Si109": [5.36, 4.71, 5.47], "Li111": [4.18, 3.27, 3.44]}}]}